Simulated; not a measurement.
{"series": "A free film of a compound in the phase rock salt (Fm-3m) with (110) faces, 10 layers of cations thick, in a 2×2 cell, at its crystal's own lattice, with 5 × (H2O taken up) on each face of the cell", "what_changes": "the compound", "about": "These values are gathered from the members' own records, and the series may have further members that aren't given here. A pair of members is compared in the methods that have both. The methods disagree on it if two put it in opposite orders, each by more than any stated margin, and it's otherwise too close to tell if one is within that margin. Signs are counted likewise. A percentage is null where the mean size is within the margin. Agreement between methods doesn't show that they're right.", "quantities": [{"quantity": "the mean surface energy of its two faces, against free H2O at 0 K, in J/m²", "methods_and_checks": ["Single points, in VASP unless another code is named, on r²SCAN+rVV10 structures that the learned potential PET-MAD searched, at 0 K with static nuclei. One-shot HSE06 is HSE06's energy and levels on r²SCAN+rVV10's orbitals, without self-consistency. r²SCAN+rVV10's adsorption energies of water, with no vibrations, against 10 heats measured on oxides' powders: 39% off on average (our mark is 25%), and 10 are too large in size; the changes between them are 59% off (mark 50%), and 26 of 33 go the right way. This missed our marks. r²SCAN+rVV10's adsorption energies of water and ammonia, with no vibrations, against 6 from thermal desorption off single faces of TiO2 and MgO: 24% off on average (our mark is 25%), and 5 are too large in size; the changes between them are 40% off (mark 50%), and 6 of 6 go the right way. This met our marks. r²SCAN+rVV10's surface energies with water, against 7 measured on powders: 62% off on average (our mark is 25%), and 0 are too large in size; the changes between them are 92% off (mark 50%), and 13 of 17 go the right way. This missed our marks. A search with twice the effort, from another seed, found a lower form, by over 0.02 J/m², in 3 of 34 films with an ending or moved ions that keep their phase. The largest gain was 0.09 J/m², or 8% of their mean surface energy. The records give the forms so found, but a film with no such start may have missed as much."], "members": [{"member": "AlN", "note": "Some of its molecules are on no cation, and its levels depend on how those are turned, so they aren't compared.", "r²SCAN+rVV10": -2.729, "r²SCAN": -2.773, "PBEsol": -2.45, "LDA": -2.921, "one-shot HSE06": -2.41}, {"member": "GaN", "note": "The bare film that its change counts from is only metastable, 1.18 J/m² over one that has left the phase, in r²SCAN+rVV10.", "r²SCAN+rVV10": -2.358, "r²SCAN": -2.481, "PBEsol": -2.225, "LDA": -2.676, "one-shot HSE06": -2.232}, {"member": "ZnO", "note": "Some of its molecules are on no cation, and its levels depend on how those are turned, so they aren't compared.", "r²SCAN+rVV10": -0.458, "r²SCAN": -0.497, "PBEsol": -0.503, "LDA": -0.932, "one-shot HSE06": -0.382}, {"member": "MgO", "note": "Some of its molecules are on no cation, and its levels depend on how those are turned, so they aren't compared.", "r²SCAN+rVV10": -0.68, "r²SCAN": -0.664, "PBEsol": -0.607, "LDA": -1.038, "one-shot HSE06": -0.481}], "agreement": {"margin": 0.02, "all methods": {"on_each_member's_sign": {"agree": 4, "disagree": 0}, "on_each_pair's_order": {"agree": 6, "disagree": 0}}, "r²SCAN against r²SCAN+rVV10": {"on_each_member's_sign": {"agree": 4, "disagree": 0}, "on_each_pair's_order": {"agree": 6, "disagree": 0}, "mean_difference": -0.0475, "mean_absolute_difference_as_percent_of_the_mean_size": 3.6, "mean_absolute_difference_in_changes_between_members_as_percent_of_their_mean_size": 5.0}, "PBEsol against r²SCAN+rVV10": {"on_each_member's_sign": {"agree": 4, "disagree": 0}, "on_each_pair's_order": {"agree": 6, "disagree": 0}, "mean_difference": 0.11, "mean_absolute_difference_as_percent_of_the_mean_size": 8.5, "mean_absolute_difference_in_changes_between_members_as_percent_of_their_mean_size": 12.2}, "LDA against r²SCAN+rVV10": {"on_each_member's_sign": {"agree": 4, "disagree": 0}, "on_each_pair's_order": {"agree": 6, "disagree": 0}, "mean_difference": -0.335, "mean_absolute_difference_as_percent_of_the_mean_size": 21.6, "mean_absolute_difference_in_changes_between_members_as_percent_of_their_mean_size": 10.4}, "one-shot HSE06 against r²SCAN+rVV10": {"on_each_member's_sign": {"agree": 4, "disagree": 0}, "on_each_pair's_order": {"agree": 6, "disagree": 0}, "mean_difference": 0.18, "mean_absolute_difference_as_percent_of_the_mean_size": 11.6, "mean_absolute_difference_in_changes_between_members_as_percent_of_their_mean_size": 9.4}}}, {"quantity": "the film's energy over the compound's usual crystal, against free H2O at 0 K, in meV per cation", "methods_and_checks": ["Single points, in VASP unless another code is named, on r²SCAN+rVV10 structures that the learned potential PET-MAD searched, at 0 K with static nuclei. One-shot HSE06 is HSE06's energy and levels on r²SCAN+rVV10's orbitals, without self-consistency. r²SCAN+rVV10's adsorption energies of water, with no vibrations, against 10 heats measured on oxides' powders: 39% off on average (our mark is 25%), and 10 are too large in size; the changes between them are 59% off (mark 50%), and 26 of 33 go the right way. This missed our marks. r²SCAN+rVV10's adsorption energies of water and ammonia, with no vibrations, against 6 from thermal desorption off single faces of TiO2 and MgO: 24% off on average (our mark is 25%), and 5 are too large in size; the changes between them are 40% off (mark 50%), and 6 of 6 go the right way. This met our marks. r²SCAN+rVV10's surface energies with water, against 7 measured on powders: 62% off on average (our mark is 25%), and 0 are too large in size; the changes between them are 92% off (mark 50%), and 13 of 17 go the right way. This missed our marks. A search with twice the effort, from another seed, found a lower form, by over 0.02 J/m², in 3 of 34 films with an ending or moved ions that keep their phase. The largest gain was 0.09 J/m², or 8% of their mean surface energy. The records give the forms so found, but a film with no such start may have missed as much."], "members": [{"member": "AlN", "note": "Some of its molecules are on no cation, and its levels depend on how those are turned, so they aren't compared.", "r²SCAN+rVV10": -102.1, "r²SCAN": -66.5, "PBEsol": -144.0, "LDA": -230.6, "one-shot HSE06": -31.1}, {"member": "GaN", "note": "The bare film that its change counts from is only metastable, 1.18 J/m² over one that has left the phase, in r²SCAN+rVV10.", "r²SCAN+rVV10": 497.5, "r²SCAN": 539.8, "PBEsol": 523.9, "LDA": 452.3, "one-shot HSE06": 621.2}, {"member": "ZnO", "note": "Some of its molecules are on no cation, and its levels depend on how those are turned, so they aren't compared.", "r²SCAN+rVV10": 74.7, "r²SCAN": 123.8, "PBEsol": 145.9, "LDA": 67.4, "one-shot HSE06": 195.5}, {"member": "MgO", "note": "Some of its molecules are on no cation, and its levels depend on how those are turned, so they aren't compared.", "r²SCAN+rVV10": -105.3, "r²SCAN": -102.7, "PBEsol": -94.0, "LDA": -160.6, "one-shot HSE06": -74.5}], "agreement": {"margin": 3.0, "all methods": {"on_each_member's_sign": {"agree": 4, "disagree": 0}, "on_each_pair's_order": {"agree": 5, "disagree": 1}}, "r²SCAN against r²SCAN+rVV10": {"on_each_member's_sign": {"agree": 4, "disagree": 0}, "on_each_pair's_order": {"agree": 6, "disagree": 0}, "mean_difference": 32.4, "mean_absolute_difference_as_percent_of_the_mean_size": 16.6, "mean_absolute_difference_in_changes_between_members_as_percent_of_their_mean_size": 7.4}, "PBEsol against r²SCAN+rVV10": {"on_each_member's_sign": {"agree": 4, "disagree": 0}, "on_each_pair's_order": {"agree": 5, "disagree": 1}, "mean_difference": 16.7, "mean_absolute_difference_as_percent_of_the_mean_size": 19.3, "mean_absolute_difference_in_changes_between_members_as_percent_of_their_mean_size": 17.9}, "LDA against r²SCAN+rVV10": {"on_each_member's_sign": {"agree": 4, "disagree": 0}, "on_each_pair's_order": {"agree": 5, "disagree": 1}, "mean_difference": -59.1, "mean_absolute_difference_as_percent_of_the_mean_size": 30.3, "mean_absolute_difference_in_changes_between_members_as_percent_of_their_mean_size": 18.8}, "one-shot HSE06 against r²SCAN+rVV10": {"on_each_member's_sign": {"agree": 4, "disagree": 0}, "on_each_pair's_order": {"agree": 6, "disagree": 0}, "mean_difference": 86.6, "mean_absolute_difference_as_percent_of_the_mean_size": 44.4, "mean_absolute_difference_in_changes_between_members_as_percent_of_their_mean_size": 16.5}}}, {"quantity": "the energy of the change from the bare film, against free H2O at 0 K, in eV for each (H2O taken up)", "methods_and_checks": ["Single points, in VASP unless another code is named, on r²SCAN+rVV10 structures that the learned potential PET-MAD searched, at 0 K with static nuclei. One-shot HSE06 is HSE06's energy and levels on r²SCAN+rVV10's orbitals, without self-consistency. r²SCAN+rVV10's adsorption energies of water, with no vibrations, against 10 heats measured on oxides' powders: 39% off on average (our mark is 25%), and 10 are too large in size; the changes between them are 59% off (mark 50%), and 26 of 33 go the right way. This missed our marks. r²SCAN+rVV10's adsorption energies of water and ammonia, with no vibrations, against 6 from thermal desorption off single faces of TiO2 and MgO: 24% off on average (our mark is 25%), and 5 are too large in size; the changes between them are 40% off (mark 50%), and 6 of 6 go the right way. This met our marks. r²SCAN+rVV10's surface energies with water, against 7 measured on powders: 62% off on average (our mark is 25%), and 0 are too large in size; the changes between them are 92% off (mark 50%), and 13 of 17 go the right way. This missed our marks. A search with twice the effort, from another seed, found a lower form, by over 0.02 J/m², in 3 of 34 films with an ending or moved ions that keep their phase. The largest gain was 0.09 J/m², or 8% of their mean surface energy. The records give the forms so found, but a film with no such start may have missed as much."], "members": [{"member": "AlN", "note": "Some of its molecules are on no cation, and its levels depend on how those are turned, so they aren't compared.", "r²SCAN+rVV10": -3.753, "r²SCAN": -3.625, "PBEsol": -3.369, "LDA": -3.734, "one-shot HSE06": -3.405}, {"member": "GaN", "note": "The bare film that its change counts from is only metastable, 1.18 J/m² over one that has left the phase, in r²SCAN+rVV10.", "r²SCAN+rVV10": -2.965, "r²SCAN": -2.845, "PBEsol": -2.604, "LDA": -3.001, "one-shot HSE06": -2.704}, {"member": "ZnO", "note": "Some of its molecules are on no cation, and its levels depend on how those are turned, so they aren't compared.", "r²SCAN+rVV10": -1.587, "r²SCAN": -1.444, "PBEsol": -1.353, "LDA": -1.767, "one-shot HSE06": -1.291}, {"member": "MgO", "note": "Some of its molecules are on no cation, and its levels depend on how those are turned, so they aren't compared.", "r²SCAN+rVV10": -2.095, "r²SCAN": -1.969, "PBEsol": -1.839, "LDA": -2.221, "one-shot HSE06": -1.79}], "agreement": {"margin": 0.03, "all methods": {"on_each_member's_sign": {"agree": 4, "disagree": 0}, "on_each_pair's_order": {"agree": 6, "disagree": 0}}, "r²SCAN against r²SCAN+rVV10": {"on_each_member's_sign": {"agree": 4, "disagree": 0}, "on_each_pair's_order": {"agree": 6, "disagree": 0}, "mean_difference": 0.129, "mean_absolute_difference_as_percent_of_the_mean_size": 5.0, "mean_absolute_difference_in_changes_between_members_as_percent_of_their_mean_size": 1.0}, "PBEsol against r²SCAN+rVV10": {"on_each_member's_sign": {"agree": 4, "disagree": 0}, "on_each_pair's_order": {"agree": 6, "disagree": 0}, "mean_difference": 0.309, "mean_absolute_difference_as_percent_of_the_mean_size": 11.9, "mean_absolute_difference_in_changes_between_members_as_percent_of_their_mean_size": 7.5}, "LDA against r²SCAN+rVV10": {"on_each_member's_sign": {"agree": 4, "disagree": 0}, "on_each_pair's_order": {"agree": 6, "disagree": 0}, "mean_difference": -0.0807, "mean_absolute_difference_as_percent_of_the_mean_size": 3.5, "mean_absolute_difference_in_changes_between_members_as_percent_of_their_mean_size": 9.3}, "one-shot HSE06 against r²SCAN+rVV10": {"on_each_member's_sign": {"agree": 4, "disagree": 0}, "on_each_pair's_order": {"agree": 6, "disagree": 0}, "mean_difference": 0.303, "mean_absolute_difference_as_percent_of_the_mean_size": 11.6, "mean_absolute_difference_in_changes_between_members_as_percent_of_their_mean_size": 3.7}}}, {"quantity": "the mean surface stress, in N/m", "methods_and_checks": ["Single points, in VASP unless another code is named, on r²SCAN+rVV10 structures that the learned potential PET-MAD searched, at 0 K with static nuclei. One-shot HSE06 is HSE06's energy and levels on r²SCAN+rVV10's orbitals, without self-consistency. It hasn't been checked against measurements. A search with twice the effort, from another seed, found a lower form, by over 0.02 J/m², in 3 of 34 films with an ending or moved ions that keep their phase. The largest gain was 0.09 J/m², or 8% of their mean surface energy. The records give the forms so found, but a film with no such start may have missed as much."], "members": [{"member": "AlN", "note": "Some of its molecules are on no cation, and its levels depend on how those are turned, so they aren't compared.", "r²SCAN+rVV10": 0.69}, {"member": "GaN", "note": "The bare film that its change counts from is only metastable, 1.18 J/m² over one that has left the phase, in r²SCAN+rVV10.", "r²SCAN+rVV10": -2.67}, {"member": "ZnO", "note": "Some of its molecules are on no cation, and its levels depend on how those are turned, so they aren't compared.", "r²SCAN+rVV10": -2.03}, {"member": "MgO", "note": "Some of its molecules are on no cation, and its levels depend on how those are turned, so they aren't compared.", "r²SCAN+rVV10": -2.34}]}]}